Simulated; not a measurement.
{"formula": "BaBr2", "space_group": "Pnma", "property": "relaxed structure and ground state", "method": {"name": "optB86b-vdW", "program": "VASP 6.6.1", "in_general": "The crystal is relaxed with density functional theory in VASP, a plane-wave PAW code, using optB86b-vdW, a nonlocal van der Waals functional, with spin. DFT starts from a learned potential's guess (PET-MAD or PET-OMat) where that lies near the starting structure, and from the starting structure too where the guess goes far. A few collinear magnetic orders are tried wherever a moment survives, and the relaxation keeps the starting symmetry unless such an order lowers it. All this is at 0 K, for perfectly ordered crystals, without zero-point energy, spin–orbit coupling or a Hubbard U. VASP gives the energies, forces and stresses, and our own optimiser moves the atoms and the cell, with the stress corrected for the finite cutoff."}, "structure": {"cell": {"a": 8.211, "b": 4.925, "c": 9.912}, "sites": [["Ba", "4c", 0.2481, 0.25, 0.1194], ["Br", "4c", 0.0292, 0.25, 0.8293], ["Br", "4c", 0.1437, 0.25, 0.4308]], "relaxed_in": "optB86b-vdW", "starting_structure": "a measured one from the Crystallography Open Database", "before_relaxation": {"space_group": "Pnma", "cell": {"a": 8.276, "b": 4.956, "c": 9.919}, "sites": [["Ba", "4c", 0.2447, 0.25, 0.1149], ["Br", "4c", 0.0284, 0.25, 0.8401], ["Br", "4c", 0.1422, 0.25, 0.4272]]}}, "values": {"volume_Å3_per_atom": 33.41, "density_g_per_cm3": 4.92, "formation_energy_eV_per_atom": -2.326, "band_gap_eV": 4.18, "least_direct_gap_eV": 4.18, "magnetic_order": "none"}, "measured": ["Measured at an unlisted temperature: a = 8.276 Å, b = 4.956 Å and c = 9.919 Å (Brackett et al., Journal of Physical Chemistry 67, 2132, 1963; COD 1527183). The relaxed volume is 1.5% smaller. In the measured cell, the relaxed fractional coordinates put every atom within 0.11 Å of its measured place."], "notes_on_the_results": {"notes": ["Relaxed BaBr₂: space group Pnma, 12 atoms in the primitive cell, 33.41 Å³ per atom, 4.92 g/cm³", "Neighbours: Ba has 9 Br at 3.20 to 3.71 Å. Br1 has 5 Ba (3 at 3.39 and 2 at 3.71 Å). Br2 has 4 Ba (1 at 3.20, 2 at 3.22 and 1 at 3.29 Å).", "Formation energy: −2.326 eV per atom, from bcc Ba (space group Im-3m) and solid Br₂ (space group Cmce).", "Magnetism: no moments survive from a start with parallel spins.", "Band gap (optB86b-vdW): 4.18 eV, direct, at Γ."]}, "run_times": {"this_calculation": ["VASP, optB86b-vdW single point, 2 runs (12 atoms): 58 s (12 k-points, spin-polarised, light settings) and 93 s (48 k-points) on 16 vCPUs (AMD EPYC).", "The learned potential PET-OMat, finite-difference Hessian to precondition DFT's relaxation (12 atoms): 9 s on 4 vCPUs (AMD EPYC).", "VASP, optB86b-vdW relaxation (12 atoms, 12 k-points, 4 steps): 2.1 min on 16 vCPUs (AMD EPYC).", "VASP, optB86b-vdW single point with band energies (12 atoms, 24 k-points, bands at 68 k-points): 2.3 min on 16 vCPUs (Intel Xeon).", "Together these used 1.9 vCPU-hours."]}}